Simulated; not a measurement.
{"defect": "a vacancy of O", "passivant": "F", "place": "0.8 Å into the amorphous InGaZnO₄ from interface 1, amorphous InGaZnO₄ under amorphous SiO₂", "stack": "amorphous SiO₂ on amorphous InGaZnO₄", "series": ["the passivants of one O vacancy (at O176, a vacancy of O) in a stack of amorphous SiO₂ on amorphous InGaZnO₄, by the passivant", "F at the O vacancy of amorphous SiO₂ in a stack of amorphous SiO₂ on amorphous InGaZnO₄, by its depth at interface 1, amorphous InGaZnO₄ under amorphous SiO₂"], "model": "The clean cell has 245 atoms and is 11.0 × 11.0 Å in the plane. It repeats 14 Å of amorphous InGaZnO₄ and 12 Å of amorphous SiO₂, with no vacuum. The periodic stack has 14 Å of amorphous InGaZnO₄ and 12 Å of amorphous SiO₂, with two abrupt interfaces and no hydrogen. Both glasses were melted and quenched together, with walls to keep their cations from mixing, on the learned potential NEP89, and then annealed on the learned potential PET-MAD, while a restraint kept the layers from polarising along the normal. This one was chosen from 8 that r²SCAN relaxed, by their energies, gaps, built-in fields and odd coordinations. r²SCAN aged it by keeping whichever of 644 local disturbances lowered it, and relaxed its atoms and its period at a fixed area. The disorder of so small a cell leaves a built-in field of about 0.6 V/nm in the amorphous SiO₂, in r²SCAN. It is one model of many possible local structures.", "method": "Plane-wave PAW DFT in our DFT code, with waves that fade out about a cutoff of 510 eV and end at 561, the one k-point (¼, ¼, ¼) and 0.01 eV of Gaussian smearing. The meta-GGA r²SCAN and the screened hybrid HSE06 each relaxed all the atoms, at a fixed lattice. The learned potential PET-MAD, which knows no charge, relaxed 50 starts of the bare defect and 44 with the passivant, and proposed their forms. Rough neutral single points, and then the relaxed states' orbitals, suggested which charges could be stable with the Fermi level between about -0.4 and 4.2 eV on HSE06's scale below. No charge past ±4 was tried, nor past ±2 in a cell that differs from the clean one only by an O atom or an added H. r²SCAN relaxed the likeliest forms, and any that were built by rule, with the charge +2, +1 or 0 when bare and +1 or 0 with the passivant. In each charge that the bare defect or the passivated one held, it also relaxed any new form among the lowest two that another learned potential found from those forms and 32 or more distortions. For the bare and the passivated defect that search had two rounds, whose starts and forms are counted together, repeats included. The second had more and other distortions, and handed up to twice as many forms to r²SCAN. HSE06 relaxed the lowest of them, and further starts. Each charge's lowest state was then solved again with a free spin and a search for lower electronic states. A charge counts only if it stays at the defect, and its periodic images are removed by this study's own solution of Komsa and Pasquarello's model for layered dielectrics. The single points are only of the charges that HSE06 holds. So small a cell can't show a shallow level. A layer's band edges are calculated apart, in the same functional on a k-mesh, and lined up by the potential at its inner atoms. They are the bulk material's, and lack a thin layer's confinement, though a monolayer's are those of the lone sheet. A crystal's have r²SCAN's shift from spin–orbit coupling, which nothing else has, and a glass's lie in the tails of its bands. No energy has vibrations or temperature.", "known_errors": "Against 10 measured activation energies of H₂'s reaction with dangling bonds and of the H's loss, with zero-point terms, HSE06 was 0.35 eV off on average (16% of their size). That missed our marks, but beat predicting no change between like cases. The others' mean misses were: HISS 0.36 eV (17%), r²SCAN 0.39 eV (18%). At the Si and Ge of a channel, its barriers counted from H₂ in the gas were on average 0.33 eV too low (21%), and its energies to free an H atom 0.48 eV too high (18%). Some of the measured barriers count from H₂ dissolved in the oxide, which could move that first error by 0.1 eV (6%) either way. Those are all in Si, SiGe, SiC or SiO₂, and no other material's, passivant's or step's energy was checked. r²SCAN's anharmonic X–H stretches were on average 2.6% from 12 measured ones, some of them on free surfaces. That failed our check, as it did no better between like cases than predicting no change. Against 10 measured levels of dangling bonds at Si and SiC under SiO₂, HSE06 was 0.58 eV off on average (28% of the gap). That failed our check, as it did no better between like cases than predicting no change. On Si its +1/0 levels were on average 0.31 eV too low (28%), and its 0/−1 levels 0.13 eV too high (12%). On SiC those of a C adatom over a second-layer C, which may not be the measured centre, were 2.01 eV too high (62%). Against 46 measured levels of main-group defects in bulk crystals, placed in the middle of such stacks' channels, HSE06 gave a value for 43, and was 0.13 eV off on average (7% of the gap). That missed our marks, but beat predicting no change between like cases. Against 24 measured levels of transition metals placed likewise, HSE06 was 0.18 eV off on average (13% of the gap). That passed our check. Against 9 measured levels in insulators, which are less surely assigned, HSE06 gave a value for 7, and was 0.54 eV off on average (8% of the insulator's calculated gap), mostly too low. That missed our marks, but beat predicting no change between like cases. Against 36 measured valence offsets at insulators, HSE06 was 0.73 eV off on average (36% of their size), mostly too low. That missed our marks, but beat predicting no change between like cases. HSE06's isotropic hyperfine couplings were a median of 22% from 9 measured ones. That missed our marks, but beat predicting no change between like cases. This stack's HSE06 barrier for holes from amorphous InGaZnO₄ into amorphous SiO₂, as a mean over its interfaces, is 0.81 eV (51%) under one laboratory's measurement. A 4×4 k-mesh moved r²SCAN's formation energies of seven defects by up to 0.03 eV (about 1%) in a stack on Si that is 12 Å wide, and a Si vacancy's by 0.18 eV (about 5%) in one of 11 Å. The search for forms had one round unless the method says two, and it can miss a lower one, above all in a glass. After one round, a harder search put some charge over 0.1 eV lower in r²SCAN in 18 of 70 random defects, by 0.55 eV on average (19% of those formation energies) and up to 1.3. After two, a third round did so in 8 of 50 others, by 0.47 eV on average (23% of those formation energies) and up to 1.0. A state with fewer than two unpaired electrons had our DFT code's light search for lower electronic states, and its standard one lowered none of 180 such states. In 139 defects, VASP's r²SCAN levels on the same structures differed by 0.02 eV on average (0.8% of the first layer's HSE06 gap). In 73 cases drawn at random, a wider search from another seed found a passivated form over 0.1 eV lower in r²SCAN for 21, by up to 3.44 eV (74% of its binding energy). In 69 cases, VASP's r²SCAN binding energy on the same structures differed by 0.03 eV on average (0.5%).", "notes": ["The lone interstitial: In HSE06's charge −1 it brings the new bonds In21–O82 and Si166–F246. Charge +1 is lower in part of the gap, with holes in a new bond between two of the stack's anions beside the F.", "Bare: No vacancy was annealed. An ionic glass can close up around an ionised one, so charge +2 may reach lower forms, which would raise its levels. In two bulk cells of amorphous IGZO, anneals gained 0.5 to 0.9 eV, though much of that may have been the glass's own ageing.", "Bare: A level within about 1 eV of an edge of amorphous InGaZnO₄ may be that of a carrier which the glass traps by itself, beside the defect.", "Bare: At a level outside the gap of amorphous InGaZnO₄, one of the two charges would in time give its carrier to those bands. It stays at the defect here, since this thin cell's gap is wider or its own atoms hold it.", "With the passivant: Other charges were tried only in r²SCAN, which gave none that HSE06 took up. This cell can't show a shallow level."], "conventions": "Edges, levels and orbitals count from each functional's own valence edge of amorphous InGaZnO₄, where that layer comes nearest to the bare defect, though a lone interstitial inside that layer counts from the edge at its own place. A built-in field makes that edge vary with depth, which moves any energy that changes the charge. A binding energy is what it takes to remove the passivant, and a reaction energy is negative where passivation gives energy off. An energy at an edge or at mid-gap has the Fermi level there in amorphous InGaZnO₄, and each defect in its lowest held charge. Atoms keep their numbers in the clean stack, added ones follow those, and z runs across the layers. Each near atom is at its periodic image nearest the defect, so a bond may cross the cell's edge. An IAO charge is an atom's charge in our DFT code's intrinsic atomic orbitals.", "band_edges_eV": {"HSE06": {"amorphous InGaZnO₄": {"valence": 0.0, "conduction": 2.62}, "amorphous SiO₂": {"valence": -0.38, "conduction": 7.1}}, "HISS": {"amorphous InGaZnO₄": {"valence": 0.0, "conduction": 3.55}, "amorphous SiO₂": {"valence": -0.5, "conduction": 8.04}}, "TASK": {"amorphous InGaZnO₄": {"valence": 0.0, "conduction": 2.47}, "amorphous SiO₂": {"valence": -0.57, "conduction": 7.92}}, "r²SCAN": {"amorphous InGaZnO₄": {"valence": 0.0, "conduction": 1.51}, "amorphous SiO₂": {"valence": -0.39, "conduction": 5.97}}}, "binding_energy_eV": {"against a free F atom": {"with both in charge +1": {"HSE06": 6.82, "HISS": 7.01, "r²SCAN": 6.99}, "at the valence edge": {"HSE06": 3.04, "HISS": 2.53, "r²SCAN": 4.31}, "at mid-gap": {"HSE06": 4.35, "HISS": 4.31, "r²SCAN": 5.07}, "at the conduction edge": {"HSE06": 5.67, "HISS": 6.09, "r²SCAN": 5.82}}, "against interstitial F, as found at one place 3.8 Å into the amorphous SiO₂": {"at the valence edge, with that as the fluoride ion": {"HSE06": 2.86, "r²SCAN": 2.88}, "at mid-gap, with that as the fluoride ion": {"HSE06": 2.86, "r²SCAN": 2.88}, "at the conduction edge, with that as the fluoride ion": {"HSE06": 2.86, "r²SCAN": 2.88}, "at the valence edge, with that in its lowest charge, which in HSE06 is +1": {"HSE06": 1.46, "r²SCAN": 2.88}}}, "reaction_energy_at_mid-gap_eV": {"exchanging atoms with F₂ molecules": {"HSE06": -3.58, "HISS": -3.66, "r²SCAN": -4.21}, "from HF, giving off 1/2 H₂": {"r²SCAN": -1.39}}, "effect on the gap of amorphous InGaZnO₄": {"bare, it has the charge +2 across the gap, as a fixed charge or an ionised donor; with the passivant, it has the charge +1 across the gap, as a fixed charge or an ionised donor": ["HSE06", "HISS", "r²SCAN"]}, "lowest_held_charges_as_the_Fermi_level_rises_through_that_gap": {"bare": {"HSE06": ["+2"], "HISS": ["+2"], "TASK": ["+2", "0"], "r²SCAN": ["+2"]}, "passivated": {"HSE06": ["+1"], "HISS": ["+1"], "r²SCAN": ["+1"]}}, "charge_transition_levels_eV": {"bare": {"+2/+1, which are never the lowest together in HSE06": {"HSE06": 3.78, "HISS": 4.48, "TASK": 2.68, "r²SCAN": 2.67}, "+2/0": {"HSE06": 3.19, "HISS": 3.87, "TASK": 2.14, "r²SCAN": 2.21}, "+1/0, which are never the lowest together in HSE06": {"HSE06": 2.61, "HISS": 3.26, "TASK": 1.6, "r²SCAN": 1.76}}, "passivated": "No deep level was found."}, "agreement_of_the_functionals": {"spread_of_the_binding_energy_at_mid-gap": "0.76 eV, or 17% of HSE06's binding energy", "all_give_the_reaction_with_the_elements_one_sign": true, "all_give_one_effect_on_the_gap": true}, "bare_at_mid-gap_in_HSE06": [{"charge": "+2", "net_spin_moment_mu_B": 0, "atoms": [{"atom": "Si147", "bonds_angstrom": {"O135": 1.607, "O66": 1.618, "O223": 1.631, "O243": 1.771}, "bond_angles_degrees": [96.2, 102.3, 109.0, 112.5, 112.9, 123.3], "iao_charge": 1.77, "iao_charge_in_the_clean_stack": 1.73}, {"atom": "Ga11", "bonds_angstrom": {"O61": 1.774, "O65": 1.829, "O205": 1.882, "O178": 1.891}, "bond_angles_degrees": [84.7, 99.3, 101.3, 113.4, 122.8, 127.5], "iao_charge": 1.08, "iao_charge_in_the_clean_stack": 1.05}, {"atom": "In30", "bonds_angstrom": {"O107": 1.97, "O127": 2.071, "O184": 2.163, "O202": 2.218, "O123": 2.385}, "iao_charge": 1.35, "iao_charge_in_the_clean_stack": 1.3}, {"atom": "In25", "bonds_angstrom": {"O83": 2.051, "O202": 2.059, "O188": 2.107, "O123": 2.155, "O203": 2.158}, "iao_charge": 1.21, "iao_charge_in_the_clean_stack": 1.19}, {"atom": "O184", "bonds_angstrom": {"Si151": 1.637, "Zn52": 1.978, "In30": 2.163}, "bond_angles_degrees": [109.7, 121.4, 127.6], "iao_charge": -0.99, "iao_charge_in_the_clean_stack": -1.01}, {"atom": "Zn53", "bonds_angstrom": {"O207": 1.951, "O83": 1.974, "O85": 1.982, "O123": 2.112}, "bond_angles_degrees": [88.7, 97.7, 104.1, 111.2, 112.2, 131.4], "iao_charge": 1.53, "iao_charge_in_the_clean_stack": 1.53}, {"atom": "O243", "bonds_angstrom": {"Si174": 1.664, "Si147": 1.771, "In36": 2.469}, "bond_angles_degrees": [90.5, 125.5, 132.2], "iao_charge": -0.91, "iao_charge_in_the_clean_stack": -1.0}, {"atom": "Zn54", "bonds_angstrom": {"O62": 1.964, "O205": 2.034, "O224": 2.047, "O108": 2.141}, "bond_angles_degrees": [78.1, 102.4, 106.3, 115.2, 120.8, 131.8], "iao_charge": 1.52, "iao_charge_in_the_clean_stack": 1.52}], "distances_across_the_defect_angstrom": {"Si147–Ga11": 4.73, "Ga11–In30": 5.05, "Si147–In30": 5.31}, "new_bonds_angstrom": {"In30–O184": 2.16, "Zn53–O123": 2.11, "Zn54–O108": 2.14, "Si147–O243": 1.77}, "broken_bonds_angstrom": {"In25–O184": 2.84, "Zn53–O243": 2.49, "Zn54–O61": 3.43}, "largest_move_of_a_host_atom_angstrom": {"within 5 Å": 1.35, "beyond": 0.76}, "included_correction_for_periodic_images_eV": 0.21}], "passivated_in_HSE06": [{"charge": "+1", "net_spin_moment_mu_B": 0, "atoms": [{"atom": "F246", "bonds_angstrom": {"Si147": 1.626}, "iao_charge": -0.52}, {"atom": "In25", "bonds_angstrom": {"O83": 2.031, "O188": 2.09, "O203": 2.116, "O202": 2.122, "O123": 2.164}, "iao_charge": 1.17, "iao_charge_in_the_clean_stack": 1.19}, {"atom": "O184", "bonds_angstrom": {"Si151": 1.65, "Zn52": 1.963, "In30": 2.21}, "bond_angles_degrees": [105.3, 120.7, 130.7], "iao_charge": -0.98, "iao_charge_in_the_clean_stack": -1.01}, {"atom": "Zn49", "bonds_angstrom": {"O203": 1.927, "O226": 2.005, "O61": 2.065, "O202": 2.14}, "bond_angles_degrees": [83.2, 90.7, 100.5, 105.7, 125.4, 137.6], "iao_charge": 1.53, "iao_charge_in_the_clean_stack": 1.52}, {"atom": "O100", "bonds_angstrom": {"Ga20": 1.819, "Ga2": 1.982, "Ga13": 2.035}, "bond_angles_degrees": [93.4, 108.9, 142.7], "iao_charge": -0.82, "iao_charge_in_the_clean_stack": -0.9}, {"atom": "O178", "bonds_angstrom": {"Ga11": 1.847, "Zn41": 1.923, "In24": 2.096}, "bond_angles_degrees": [101.2, 116.8, 140.5], "iao_charge": -0.99, "iao_charge_in_the_clean_stack": -1.03}, {"atom": "Zn54", "bonds_angstrom": {"O205": 1.998, "O62": 2.01, "O224": 2.047, "O108": 2.2}, "bond_angles_degrees": [78.0, 101.3, 104.5, 112.6, 122.7, 135.2], "iao_charge": 1.53, "iao_charge_in_the_clean_stack": 1.52}, {"atom": "O61", "bonds_angstrom": {"Ga11": 1.809, "Ga14": 1.851, "Zn49": 2.065}, "bond_angles_degrees": [104.6, 119.4, 135.2], "iao_charge": -0.89, "iao_charge_in_the_clean_stack": -0.92}], "new_bonds_angstrom": {"Ga9–O231": 2.18, "In30–O184": 2.21, "Zn49–O61": 2.07, "Zn49–O202": 2.14, "Zn53–O123": 2.27, "Zn54–O108": 2.2, "Si147–F246": 1.63}, "broken_bonds_angstrom": {"In25–O184": 2.67, "Zn49–O100": 3.25, "Zn49–O178": 2.79, "Zn54–O61": 3.39}, "largest_move_of_a_host_atom_angstrom": {"within 5 Å": 1.12, "beyond": 0.68}, "included_correction_for_periodic_images_eV": 0.07, "near_atoms_angstrom": {"F246": [0.0, 0.0, 0.0], "Si147": [-1.45, -0.15, 0.72], "Ga11": [0.37, 1.07, -2.27], "O223": [-2.0, -1.59, 0.16], "O135": [-1.16, -0.1, 2.28], "O66": [-2.31, 1.1, 0.16], "O178": [-1.15, 0.06, -2.55], "O107": [1.9, -0.47, 2.03], "O61": [1.72, -0.13, -2.36], "O65": [0.33, 2.66, -1.3], "Zn41": [-2.14, -1.39, -1.77], "O194": [2.25, 2.03, 1.12], "In30": [2.41, -2.05, 0.97], "Zn49": [0.78, -1.95, -2.65], "Si149": [2.57, 0.94, 2.28], "In22": [-1.72, 3.11], "O202": [1.41, -3.19, -1.03], "O123": [3.64, -1.45, -0.73], "Ga14": [3.54, -0.09, -2.01], "O226": [-1.09, -2.62, -2.92], "O205": [0.03, 1.83, -3.97], "In24": [-2.17, 1.25, -3.95], "O203": [2.36, -2.65, -3.51], "In25": [3.39, -3.32, -1.79], "O184": [3.82, -3.74, 0.82], "Zn54": [0.84, 0.82, -5.49], "Ga20": [-1.9, -2.63, -4.69], "O100": [-0.56, -1.8, -5.61], "O224": [2.1, -0.78, -5.67], "O108": [-1.31, 0.7, -5.95], "Si151": [5.15, -3.28, 1.67], "Zn52": [3.51, 5.37, 0.39], "O83": [5.41, -3.38, -1.97], "O188": [3.33, -5.22, -2.66], "Ga13": [1.18, -2.15, -6.6], "O62": [1.76, 2.3, -6.5], "Ga2": [-1.36, -0.79, -7.12]}}], "higher_forms_with_the_passivant": {"charge +1": {"r²SCAN": [{"eV_higher": 0.05, "net_spin_moment_mu_B": 0, "new_bonds_angstrom": {"In30–O184": 2.22, "Zn54–O108": 2.16, "Si147–F246": 1.64}, "broken_bonds_angstrom": {"In25–O184": 2.7, "Zn54–O61": 3.15}}]}}, "charges_tried_and_not_held_with_the_passivant": {"r²SCAN": {"0": "an electron lay in the stack's own empty states, wholly or in part"}}, "run_times": ["r²SCAN relaxation in our DFT code, 69 runs (244 to 246 atoms): 69 to 1,018 s each on 16 vCPUs (AMD EPYC, Intel Xeon).", "search of the defect's forms with the learned potential PET-MAD, 6 runs (244 to 246 atoms): 234 to 590 s each on 16 vCPUs (AMD EPYC, Intel Xeon).", "r²SCAN single point with a search for lower states in our DFT code, 11 runs (244 to 246 atoms): 119 to 347 s each on 16 vCPUs (AMD EPYC, Intel Xeon).", "r²SCAN rough single points on the proposed forms in our DFT code, 16 runs (244 to 246 atoms): 39 to 169 s each on 16 vCPUs (AMD EPYC).", "relaxations with a learned potential, and not DFT, 13 runs (244 to 246 atoms): 7 to 17 s each on one shared H100.", "HSE06 relaxation in our DFT code, 8 runs (244 to 246 atoms): 17 to 34 s each on one H200.", "HSE06 single point with a search for lower states in our DFT code, 7 runs (244 to 246 atoms): 35 to 68 s each on one H200.", "HISS single point with a search for lower states in our DFT code, 4 runs (244 to 245 atoms): 51 to 89 s each on one H200.", "TASK single point with a search for lower states in our DFT code, 4 runs (244 to 245 atoms): 119 to 237 s each on 16 vCPUs (AMD EPYC).", "HSE06 relaxation in our DFT code, 3 runs (245 to 246 atoms): 17 to 69 s each on one H100.", "HSE06 single point with a search for lower states in our DFT code (245 atoms): 39 s on one H100.", "HISS single point with a search for lower states in our DFT code (245 atoms): 61 s on one H100."]}